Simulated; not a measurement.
{"formula": "Ta2Ru3", "space_group": "I4/mmm", "property": "magnetic moments under pressure", "method": {"name": "r²SCAN, from cells of slightly less and more volume with the shape and atoms relaxed, at 0 K", "program": "dft", "known_error": "In our tests of r²SCAN on three strongly magnetic metals, the net moment's fall with pressure was within 12% of the measured one in two of them, but three times too small in YFe₂, and in 29 crystals whose d ln m/d ln V was 1 or more, another meta-GGA found no magnetic order in half, and typically differed by a factor of two in the rest."}, "notes": ["The values leave out spin–orbit coupling."], "caution": "The crystal's structure or ground state is in some doubt; see the notes after the results.", "values": {"log_moment_slope_with_log_volume": 2.07, "hydrostatic_bulk_modulus_GPa": 249}, "structure": {"cell": {"a": 3.165, "c": 15.589}, "sites": [["Ta", "4e", 0, 0, 0.3941], ["Ru", "2a", 0, 0, 0], ["Ru", "4e", 0, 0, 0.1893]], "relaxed_in": "r²SCAN", "starting_structure": "a calculated one, made by putting other elements into a structure from the Materials Project or the Crystallography Open Database and relaxing it with the learned potential PET-OMat"}, "ground_state": {"method": "r²SCAN", "program": "dft", "energy_above_hull_meV_per_atom": 103, "magnetic_order": "ferromagnetic", "kind_of_order_is_decided_in_this_method": false}, "notes_on_the_results": {"notes": ["With 2% less and more volume (steps of 0.02 in ln V), and the shape and atoms relaxed, in the same magnetic order, the pressure changes by +5.23 and −4.74 GPa, which is a bulk modulus of 249 GPa. Each 1% of volume changes a by 0.28% and c by 0.44%.", "The integral of the spin density's size, which is 0.14 μB per atom, changes by −4.71% when squeezed and by +3.56% when stretched, so d ln m/d ln V is 2.07. The net moment changes by −0.013 and +0.004 μB per formula unit.", "The remaining notes are on the crystal's structure and ground state.", "The magnetic order is undecided, since the lowest states are too close to rank with confidence. DFT often gives a metal weak moments that the real one lacks, so this one's may not be real."]}, "run_times": {"this_property": ["r²SCAN relaxation in a fixed cell, 5 runs (5 atoms, 1,152 k-points, spin-polarised): from 12 s (3 steps) to 19 s (4 steps) on 16 vCPUs (AMD EPYC), summing to 72 s."]}}